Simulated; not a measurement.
{"formula": "Ba2In3Sn4", "space_group": "Cmce", "property": "plasma frequency and Fermi velocity", "method": {"name": "r²SCAN", "program": "The DFT code and BoltzTraP2 26.3.1", "known_error": "In our tests on 28 metals, its plasma frequencies missed the measured ones by 13% in the median and were mostly too high, most of all in the magnets Fe and FeSn, at 1.7 and 2.6 times the measured."}, "notes": ["BoltzTraP2 interpolated the bands from 9366 irreducible k-points. The sums over the Fermi surface are at 300 K, without spin–orbit coupling. The plasma frequency is Drude's, unscreened. All electrons are taken to have one mean free path λ, which isn't calculated. Correlations that make electrons heavier are left out.", "The remaining notes are on the crystal's structure and ground state.", "r²SCAN puts grey tin, the reference for Sn, about 0.1 eV per atom too far below white tin, the metal (against the real difference in Mehl et al., arXiv:2010.07168). So a metal's formation energy can be about 0.1 eV too high for each Sn atom, as our fit to measured intermetallics also finds, with a wide scatter. That changes its energy above the hull only where elemental Sn is a competing phase."], "structure": {"cell": {"a": 6.885, "b": 17.483, "c": 9.163}, "sites": [["Ba", "8f", 0, 0.1132, 0.4169], ["In", "4a", 0, 0, 0], ["In", "8e", 0.25, 0.2795, 0.25], ["Sn", "8e", 0.25, 0.4458, 0.25], ["Sn", "8f", 0, 0.1849, 0.0429]], "relaxed_in": "r²SCAN", "starting_structure": "a calculated one from the Alexandria database"}, "values": {"plasma_frequency_eV": 3.23, "rms_fermi_velocity_1e5_m_per_s": 5.5, "resistivity_times_mean_free_path_1e-16_ohm_m2": 28.5, "lowest_plasma_frequency_eV": 2.3, "highest_plasma_frequency_eV": 3.72, "resistivity_times_mean_free_path_along_best_axis_1e-16_ohm_m2": 22.3, "resistivity_times_mean_free_path_along_worst_axis_1e-16_ohm_m2": 49.3}, "ground_state": {"method": "r²SCAN", "program": "dft", "energy_above_hull_meV_per_atom": 42, "magnetic_order": "none"}, "notes_on_the_results": {"notes": ["The plasma frequency is 3.72 eV along a, 3.50 along c and 2.30 along b, with a root mean square of 3.23. On their own k-mesh, these sums have 0.40 states per eV and atom at the Fermi level.", "The resistivity times λ is 22.3 × 10⁻¹⁶ Ω m² along a, 25.0 along c and 49.3 along b, with a harmonic mean of 28.5."]}, "run_times": {"this_property": ["r²SCAN single point with band energies, 19 runs (18 atoms, 96 k-points): from 11 s (bands at 37 k-points) to 5.0 min (bands at 1,719 k-points) on 16 vCPUs, summing to 31 min.", "BoltzTraP2, band interpolation and Boltzmann transport, 5 runs (18 atoms): from 2 s (7 bands, 37 irreducible k-points) to 8 s (8 bands, 1,225 irreducible k-points) on 4 vCPUs (AMD EPYC), summing to 20 s.", "BoltzTraP2, band interpolation and Boltzmann transport, 2 runs (18 atoms, 8 bands): 37 s (3,438 irreducible k-points) and 5.2 min (9,366 irreducible k-points) on 32 vCPUs.", "Together these used 11 vCPU-hours."]}}